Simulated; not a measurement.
{"series": "desorption of a radical, as the crystal changes (reaction: CH₃* → CH₃(g); face: (111)B-2×2; cover of the other sites: none; other atom's group: nothing; at a surface As adatom)", "what_changes": "the crystal", "about": "These values are gathered from the members' own records, and the series may have further members that aren't given here. A pair of members is compared in the methods that have both. The methods disagree on it if two put it in opposite orders, each by more than any stated margin, and it's otherwise too close to tell if one is within that margin. Signs are counted likewise. A percentage is null where the mean size is within the margin. Agreement between methods doesn't show that they're right.", "quantities": [{"quantity": "the desorption energy, in eV", "methods_and_checks": ["Plane-wave PAW DFT on slabs in the DFT code, with no zero-point terms. A learned potential proposed the structures, r²SCAN+rVV10 converged them, and any other method is a single point on those. Too few measurements were found to check this sort of step. Against the measured barrier to methyl's desorption from GaAs(001), whose face and coverage needn't be ours, r²SCAN+rVV10 was 0.37 eV too low (19% of its size). On the same structures the error was 0.26 eV (13%) in HSE06-D3(BJ), 0.36 eV (18%) in rev-vdW-DF2, 0.74 eV (38%) in RPBE. RPBE has no dispersion term, so can put a state that dispersion binds, as it does a large adsorbed molecule, far too high. The methods' agreement is therefore also counted without it."], "members": [{"member": "GaAs", "r²SCAN+rVV10": 0.83, "HSE06-D3(BJ)": 0.9, "rev-vdW-DF2": 0.94, "RPBE": 0.66}, {"member": "InAs", "r²SCAN+rVV10": 0.92, "HSE06-D3(BJ)": 1.01, "rev-vdW-DF2": 1.02, "RPBE": 0.74}], "agreement": {"margin": 0.03, "all methods but RPBE": {"on_each_member's_sign": {"agree": 2, "disagree": 0}, "on_each_pair's_order": {"agree": 1, "disagree": 0}}, "all methods": {"on_each_member's_sign": {"agree": 2, "disagree": 0}, "on_each_pair's_order": {"agree": 1, "disagree": 0}}, "HSE06-D3(BJ) against r²SCAN+rVV10": {"on_each_member's_sign": {"agree": 2, "disagree": 0}, "on_each_pair's_order": {"agree": 1, "disagree": 0}, "mean_difference": 0.08, "mean_absolute_difference_as_percent_of_the_mean_size": 9.1, "mean_absolute_difference_in_changes_between_members_as_percent_of_their_mean_size": 22.2}, "rev-vdW-DF2 against r²SCAN+rVV10": {"on_each_member's_sign": {"agree": 2, "disagree": 0}, "on_each_pair's_order": {"agree": 1, "disagree": 0}, "mean_difference": 0.105, "mean_absolute_difference_as_percent_of_the_mean_size": 12.0, "mean_absolute_difference_in_changes_between_members_as_percent_of_their_mean_size": 11.1}, "RPBE against r²SCAN+rVV10": {"on_each_member's_sign": {"agree": 2, "disagree": 0}, "on_each_pair's_order": {"agree": 1, "disagree": 0}, "mean_difference": -0.175, "mean_absolute_difference_as_percent_of_the_mean_size": 20.0, "mean_absolute_difference_in_changes_between_members_as_percent_of_their_mean_size": 11.1}}}]}